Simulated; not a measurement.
{"formula": "ZrAu6In", "space_group": "Pmm2", "property": "Mössbauer parameters", "of": {"nucleus": "197Au"}, "method": {"name": "r²SCAN", "program": "dft", "known_error": "Those of linear gold(I) were 11 to 38% too small, and those of square-planar gold(III) up to 1.9 mm/s off, most of all where the measured one is near zero."}, "notes": ["Spin–orbit coupling is left out, which can move the gradients at and beside Au and In. In our tests it moved some heavy elements' by next to nothing, and Bi's in Bi₂Se₃ by over half.", "Where the asymmetry is near 1, the signs and Vzz's axis say little."], "structure": {"cell": {"a": 4.911, "b": 5.908, "c": 5.051}, "sites": [["Zr", "1a", 0, 0, 0], ["Au", "1b", 0, 0.5, 0.0024], ["Au", "1c", 0.5, 0, 0.6946], ["Au", "2g", 0, 0.2501, 0.4999], ["Au", "2h", 0.5, 0.245, 0.1837], ["In", "1d", 0.5, 0.5, 0.6837]], "relaxed_in": "r²SCAN", "starting_structure": "a calculated one from the Open Quantum Materials Database"}, "values": {"sites": {"Au1": {"isomer_shift_mm_per_s": null, "quadrupole_splitting_mm_per_s": -0.95, "Vzz_1e21_V_per_m2": -8.26, "asymmetry": 0.75, "Vzz_axis": "along c"}, "Au2": {"isomer_shift_mm_per_s": null, "quadrupole_splitting_mm_per_s": -1.23, "Vzz_1e21_V_per_m2": -10.8, "asymmetry": 0.7, "Vzz_axis": "along c"}, "Au3": {"isomer_shift_mm_per_s": null, "quadrupole_splitting_mm_per_s": 0.2, "Vzz_1e21_V_per_m2": 1.66, "asymmetry": 0.97, "Vzz_axis": "along a"}, "Au4": {"isomer_shift_mm_per_s": null, "quadrupole_splitting_mm_per_s": -0.31, "Vzz_1e21_V_per_m2": -2.88, "asymmetry": 0.37, "Vzz_axis": "at 22° to its shortest bond (to Au)"}}}, "ground_state": {"method": "r²SCAN", "program": "dft", "energy_above_hull_meV_per_atom": 54, "magnetic_order": "none"}, "notes_on_the_results": {"notes": ["The parameters are for atoms at rest. Velocities are for the γ ray of 77.3 keV. The splitting has the sign of eQVzz, for the ground level's tabulated quadrupole moment Q of +547 mb (Stone, IAEA, INDC(NDS)-0833, 2021). A site's number counts its element's sites in the structure's order.", "At Au1 the isomer shift comes out as +1.84 mm/s.", "At Au2 the isomer shift comes out as +1.97 mm/s.", "At Au3 the isomer shift comes out as +1.95 mm/s.", "At Au4 the isomer shift comes out as +1.57 mm/s.", "By Löwdin's projections in the DFT code, Au1's d orbitals hold 9.67 electrons, and dxy + dx²−y² − (dxz + dyz)/2 − dz² is −0.02, with z along the axis of Vzz; Au2's d orbitals hold 9.66 electrons, and dxy + dx²−y² − (dxz + dyz)/2 − dz² is −0.01, with z along the axis of Vzz; Au4's d orbitals hold 9.68 electrons, and dxy + dx²−y² − (dxz + dyz)/2 − dz² is +0.01, with z along the axis of Vzz. These counts move charge from anions to cations, so they compare only between sites with like neighbours, and to about 0.03 electron. A positive imbalance makes Vzz more positive, but uneven p orbitals, which aren't counted, often outweigh it.", "The isomer shift is against a source in Pt, from the density at the nucleus by a straight line that is fitted to the measured shifts of 12 sites. It misses those by nearly a fifth of their range, so the shift isn't given as a value."]}, "run_times": {"this_property": ["r²SCAN single point with electric field gradients (8 atoms, 2,640 k-points): 2.7 min on 4 vCPUs (Intel Xeon).", "r²SCAN single point with electric field gradients on a coarser k-mesh as a check (8 atoms, 1,296 k-points): 2.4 min on 4 vCPUs (Intel Xeon).", "r²SCAN single point (8 atoms, 588 k-points): 51 s on 4 vCPUs (Intel Xeon).", "Together these used 23 vCPU-minutes."]}}